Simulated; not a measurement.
{"formula": "NaInGeS3", "space_group": "P2_1/m", "property": "effective masses", "method": {"name": "r²SCAN+rVV10 without spin–orbit coupling or phonons, as the bare bands' conductivity masses, averaged over each edge's carriers at 300 K", "program": "The DFT code and BoltzTraP2 26.3.1", "known_error": "In our tests against HSE06 with spin–orbit coupling, r²SCAN's mean masses were 8% off for the electrons of 12 semiconductors and 13% off for the holes of nine, which were mostly too light."}, "notes": ["The layers lie in the ab plane.", "A carrier's mass is the harmonic mean over directions.", "The distance to the next band is the least at one k-point, among the states within 0.1 eV of the edge.", "Coordinates of k are in the reciprocal axes of the conventional cell.", "The remaining notes are on the crystal's structure and ground state.", "The gap in r²SCAN+rVV10 is typically 20 to 30% too narrow, by our tests."], "values": {"electron_mass_mₑ": 0.41, "electron_masses_by_direction_mₑ": {"along b": 0.2, "at 10° from c": 0.5, "at 10° from the normal to the bc plane": 4.1}, "electron_mass_within_layers_mₑ": 0.36, "electron_density_of_states_mass_mₑ": 0.98, "effective_density_of_conduction_states_at_300_K_per_cm3": 2.5e+19, "conduction_bottom_at": "near k = (0.34, 0, −0.56)", "distance_to_the_next_conduction_band_eV": 0.76, "hole_mass_mₑ": 0.92, "hole_masses_by_direction_mₑ": {"along b": 0.33, "at 14° from [10−1]": 7.6, "at 13° from [101]": 13}, "hole_mass_within_layers_mₑ": 0.63, "hole_density_of_states_mass_mₑ": 3.4, "effective_density_of_valence_states_at_300_K_per_cm3": 1.5e+20, "valence_top_at": "near k = (0, 0.12, 0)", "distance_to_the_next_valence_band_eV": 0.79}, "structure": {"cell": {"a": 6.713, "b": 3.725, "c": 10.832, "beta": 101.22}, "sites": [["Na", "2e", 0.0493, 0.25, 0.1733], ["In", "2e", 0.5474, 0.25, 0.1494], ["Ge", "2e", 0.3769, 0.25, 0.5606], ["S", "2e", 0.2566, 0.25, 0.9484], ["S", "2e", 0.6384, 0.25, 0.7449], ["S", "2e", 0.8067, 0.25, 0.366]], "relaxed_in": "r²SCAN+rVV10", "starting_structure": "a calculated one from the Open Quantum Materials Database"}, "ground_state": {"method": "r²SCAN+rVV10", "program": "dft", "energy_above_hull_meV_per_atom": 36, "magnetic_order": "none"}, "run_times": {"this_property": ["r²SCAN+rVV10 single point with band energies, 6 runs (12 atoms, 36 k-points): from 9 s (bands at 247 k-points) to 30 s (bands at 320 k-points) on 16 vCPUs (Intel Xeon), summing to 1.7 min.", "r²SCAN+rVV10 single point with band energies (12 atoms, 36 k-points, bands at 2 k-points): 9 s on 4 vCPUs (Intel Xeon).", "BoltzTraP2, band interpolation and Boltzmann transport (12 atoms, 2 bands, 764 irreducible k-points): 36 s on 4 vCPUs (AMD EPYC).", "Together these used 30 vCPU-minutes."]}}